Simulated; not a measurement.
{"fragment": "Al", "formula": "Al", "covered_by": "Al*, 18 in the cell, or 11.4 a nm²", "face": "Rh(111)", "about": "Part of a network of reactions for the thermal atomic layer deposition of Rh on itself. The slab was cut from the crystal at rev-vdW-DF2's lattice (a = 3.811 Å), and is 6.6 Å thick, with its lowest 50% of atoms held. In rev-vdW-DF2's tests of this slab with Cl, CO and an adatom, a finer k-mesh than the energies' moved an energy of adsorption by up to 0.01 eV (0.6%), a wider cell (where the site was the same) by 0.04 eV (2.1%), and more held layers by 0.06 eV (3.0%), where the percentages are of those energies' mean size. The clean slab has no moment in rev-vdW-DF2, but r²SCAN+rVV10 has a magnetic state that is 3 meV an atom lower, which isn't used.", "method": "Plane-wave PAW DFT in our DFT code. rev-vdW-DF2 made the structures and vibrations, from starts that learned potentials proposed, and r²SCAN+rVV10, optB88-vdW and RPBE are single points on those structures. optB88-vdW is close kin to rev-vdW-DF2, so their agreement shows little. RPBE has no dispersion, so it binds large fragments too weakly, to the slab and to each other. A star marks what is adsorbed. Energies are electronic, with no zero-point energy unless they say so. PET-MAD ran with D3 dispersion. The slab is Rh100, with its lowest 50 atoms held, in a cell of 1.57 nm² by 22.5 Å, with a dipole correction. Its k-mesh is 2×2 shifted for structures and 3×3 for energies, which are extrapolated from a Gaussian smearing of 0.2 eV. Each energy had a search for lower electronic states. rev-vdW-DF2's also tested for a magnet, and the other methods have spin only where it found one. In a bond or a structure the slab's atoms are marked (s) and the layer's (l), and z is from the slab's highest atom under the layer alone. Atoms count as bonded within 1.22 times the sum of their covalent radii plus 0.1 Å, and hollows of different stacking aren't told apart. Wavenumbers are with the slab held still, so by the reduced mass the stretch of a bond to one of its atoms is too low, by up to about half where that atom is much the lighter. The layer is held still too, so the stretch of a heavy atom's bond to one of its light atoms can be several times too low. The layer serves as the surface. Its atoms stay near their places in the lowest arrangement found in which all touch the slab, and none of the slab's moves by over about 1.8 Å. Each energy is taken against that layer alone. Whatever the equation names is added to the whole layer. Whether such a layer would form, or last at a process's temperature, isn't tested here.", "the_layer_alone_in_rev-vdW-DF2": {"copies_by_their_bonds": {"Al to 3 Rh": 18}, "contacts_of_bonding_length_between_copies": {"Al–Al": 33}}, "known_errors": ["Against 9 binding energies of H, O and small molecules on Ru, Rh and Ir, derived from measurements, the mean absolute error was 0.33 eV (29% of the mean size) in rev-vdW-DF2, 0.49 (43%) in r²SCAN+rVV10, 0.33 (29%) in optB88-vdW and 0.29 (25%) in RPBE. In rev-vdW-DF2, all of them were too strong. RPBE's error is mostly that of NH₃ and two alkanes, which it binds too weakly or not at all. In rev-vdW-DF2, 7 differences between them of over 0.2 eV (0.61 on average) were 25% off, and 100% had the right sign. So rev-vdW-DF2 missed our pass mark (0.2 eV and 25%, with differences under 50% off and 85% right in sign). Trends between faces are barely tested. No measured case had a halogen, a precursor or a large ligand, or was on Mo or a compound.", "That check is of clean faces. Among spectators only two values were checked, water's binding among O on Ru and CO's barrier to burning among O on Rh (with 0.44 of a layer, against the measured 0.5), and the mean absolute error was 0.18 eV (20% of the mean size) in rev-vdW-DF2, 0.33 (37%) in r²SCAN+rVV10, 0.18 (21%) in optB88-vdW and 0.27 (30%) in RPBE. These are too few for a pass.", "A lower arrangement may exist. A fragment that is no step's reactant has seldom had such a start.", "Of 161 random states and tops on covered faces, a search twice as long from another seed found one lower by over 0.1 eV for 29 (18%), by 1.12 eV at most, and only a higher one for 25. It found one for 1 of the 2 that had none.", "In 14 random cases with no spin in the narrower cells, VASP's r²SCAN+rVV10 gave the saddles' heights over their two ends within 0.008 eV of this program's on average (1.0% of their mean size), and 0.04 eV at worst."], "search": "The learned potential PET-MAD relaxed 32 starts. Another learned potential relaxed the lowest again, with more starts. DFT relaxed 3 of the proposed structures.", "reaction": "Al(solid) → Al*", "its_energy_eV": {"covered": {"rev-vdW-DF2": -0.88, "r²SCAN+rVV10": -1.1, "optB88-vdW": -0.79, "RPBE": -0.87, "range": "0.31 eV, 34% of their mean size (0.31 eV without RPBE)", "signs": "agree"}, "clean": {"rev-vdW-DF2": -1.11, "r²SCAN+rVV10": -1.08, "optB88-vdW": -1.18, "RPBE": -0.75}}, "rise_from_the_clean_face_eV": {"rev-vdW-DF2": 0.23, "r²SCAN+rVV10": -0.02, "optB88-vdW": 0.39, "RPBE": -0.11, "range": "0.50 eV, 267% of their mean size (0.41 eV without RPBE)", "signs": "differ, but only by RPBE's"}, "in_rev-vdW-DF2": {"bonded": "Al to 5 Al and 3 Rh", "bonded_on_the_clean_face": "Al to 3 Rh", "bonds_to_the_slab_Å": {"Al1–Rh(s)": [2.5, 2.54, 2.56], "Al1–Al(l)": [2.7, 2.71, 2.82, 2.91, 3.03]}, "bader_charge_e": 0.96, "work_function_eV": {"the_layer_alone": 4.57, "with_it": 4.57}, "wavenumbers_cm-1": "203 242 252", "structure_Å": "Al1 0.00 0.00 1.93; Rh(s) -1.48 -0.72 -0.04; Rh(s) 1.23 -0.73 -0.13; Rh(s) -0.13 1.62 -0.03; Al(l) -1.66 2.54 1.91; Al(l) 2.33 -1.59 1.91; Al(l) -1.40 -2.32 1.93; Al(l) 1.33 2.35 1.93; Al(l) -2.91 0.14 1.94"}, "notes": ["Some of the clean face's values are from a cell of another width."], "notes_on_the_results": {"doubts": ["Al* moves an atom of the slab or the layer by 1.31 Å, so it doesn't simply lie on the face as that was cut."]}, "run_times": ["a search for a fragment's layers with the learned potential PET-MAD (131 atoms): 1,475 s on 16 vCPUs (Intel Xeon).", "anneals by molecular dynamics, and relaxations with a learned potential, and not DFT (118 atoms): 59 s on one shared H100.", "relaxations with a learned potential, and not DFT, 2 runs (118 to 119 atoms): 1 to 10 s each on one shared H100.", "rev-vdW-DF2 relaxation of a slab in our DFT code, 8 runs (118 to 119 atoms): 87 to 132 s each on 16 vCPUs (AMD EPYC, Intel Xeon).", "rev-vdW-DF2 single point on a slab in our DFT code, with a search for lower electronic states, 4 runs (118 to 119 atoms): 95 to 1,568 s each on 16 vCPUs (Intel Xeon).", "a search for a fragment's poses with the learned potential PET-MAD (119 atoms): 235 s on 16 vCPUs (AMD EPYC).", "r²SCAN+rVV10 single point on a slab in our DFT code, with a search for lower electronic states, 2 runs (118 to 119 atoms): 277 to 622 s each on 16 vCPUs (AMD EPYC, Intel Xeon).", "optB88-vdW single point on a slab in our DFT code, with a search for lower electronic states, 2 runs (118 to 119 atoms): 136 to 176 s each on 16 vCPUs (AMD EPYC, Intel Xeon).", "RPBE single point on a slab in our DFT code, with a search for lower electronic states, 2 runs (118 to 119 atoms): 91 to 143 s each on 16 vCPUs (Intel Xeon).", "rev-vdW-DF2 force constants of an adsorbate by finite differences in our DFT code (119 atoms): 197 s on 16 vCPUs (AMD EPYC)."]}